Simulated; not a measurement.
{"formula": "K3Na4Hg4", "space_group": "Immm", "property": "plasma frequency and Fermi velocity", "method": {"name": "r²SCAN", "program": "The DFT code and BoltzTraP2 26.3.1", "known_error": "In our tests on 28 metals, its plasma frequencies missed the measured ones by 13% in the median and were mostly too high, most of all in the magnets Fe and FeSn, at 1.7 and 2.6 times the measured."}, "notes": ["BoltzTraP2 interpolated the bands from 4847 irreducible k-points. The sums over the Fermi surface are at 300 K, without spin–orbit coupling. The plasma frequency is Drude's, unscreened. All electrons are taken to have one mean free path λ, which isn't calculated. Correlations that make electrons heavier are left out."], "structure": {"cell": {"a": 5.094, "b": 8.784, "c": 17.12}, "sites": [["K", "2a", 0, 0, 0], ["K", "4j", 0.5, 0, 0.3772], ["Na", "8l", 0, 0.3009, 0.3269], ["Hg", "4h", 0, 0.1674, 0.5], ["Hg", "4i", 0, 0, 0.2196]], "relaxed_in": "r²SCAN", "starting_structure": "a calculated one from the Alexandria database"}, "values": {"plasma_frequency_eV": 2.39, "rms_fermi_velocity_1e5_m_per_s": 4.58, "resistivity_times_mean_free_path_1e-16_ohm_m2": 42.6, "lowest_plasma_frequency_eV": 1.69, "highest_plasma_frequency_eV": 2.7, "resistivity_times_mean_free_path_along_best_axis_1e-16_ohm_m2": 34.4, "resistivity_times_mean_free_path_along_worst_axis_1e-16_ohm_m2": 72.8}, "ground_state": {"method": "r²SCAN", "program": "dft", "energy_above_hull_meV_per_atom": 19, "magnetic_order": "none"}, "notes_on_the_results": {"notes": ["The plasma frequency is 2.70 eV along a, 2.63 along b and 1.69 along c, with a root mean square of 2.39. On their own k-mesh, these sums have 0.36 states per eV and atom at the Fermi level.", "The resistivity times λ is 34.4 × 10⁻¹⁶ Ω m² along b, 36.2 along a and 72.8 along c, with a harmonic mean of 42.6."]}, "run_times": {"this_property": ["r²SCAN single point with band energies, 12 runs (11 atoms, 135 k-points): from 17 s (bands at 638 k-points) to 2.4 min (bands at 2,423 k-points) on 16 vCPUs, summing to 9.1 min.", "BoltzTraP2, band interpolation and Boltzmann transport, 5 runs (11 atoms, 6 bands): from 4 s (42 irreducible k-points) to 20 s (1,737 irreducible k-points) on 4 vCPUs (AMD EPYC), summing to 40 s.", "BoltzTraP2, band interpolation and Boltzmann transport (11 atoms, 6 bands, 4,847 irreducible k-points): 79 s on 32 vCPUs (AMD EPYC).", "Together these used 3.2 vCPU-hours."]}}